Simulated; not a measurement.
{"film": "amorphous In–Zn oxide (In:Zn = 1:2)", "defect": "one added O", "series": "Added O atoms in amorphous In–Zn oxide (In:Zn = 1:2), from site to site", "method": "Plane-wave PAW DFT in our DFT code, at the one k-point (¼, ¼, ¼) and at the film's own fixed lattice. r²SCAN found the structures, with the middle of a smooth cutoff at 330 eV in the searches and then at 540 eV. HSE06, DD-PBE0 and HISS are single points at those structures, at 510 eV. DD-PBE0 has 1/ε∞ = 0.249 of exact exchange, by the film's calculated ε∞, and HISS is a double range-separated hybrid. An even number of electrons was relaxed without spin, and then tested for a lower magnetic state in r²SCAN, but in the hybrids only at a peroxide's saddles with a narrow gap. \"HSE06, relaxed\" is no single point, but has each structure converged again in HSE06. At each charge DFT relaxed starting structures about the site. Where a first round of those gave a form of the wanted sort, with an even number of electrons, a learned potential proposed more. The lowest form of that sort was taken, which needn't be the lowest in the cell. Where hops were searched, it then settled, step by step, into any lower minimum that it reaches with its charge kept, either over less than 0.2 eV or, if that minimum is no hop away, by a way no higher than its lowest hop. The film wasn't annealed about it. At −2 the added O is an oxide ion like the rest, and is taken to be the one that is left over when all O are matched to the perfect film's sites by the least movement. At 0 two O are bonded, as a peroxide. The first starts lay within about 3.5 Å of the chosen O, and were followed wherever they relaxed to. The charge −1, which has one hole within 4.2 Å of the added O, was searched from their forms. A single hole counts as trapped if two atoms have at least 0.45 of its spin in r²SCAN, by Hirshfeld's moments. r²SCAN tends to spread a hole, and to distort the film too little about it. It may find none where a hybrid would, and the hybrids' single points may bind one too weakly. That, or a missed form, would make the correlation energy U too low. So a hole was also relaxed in HSE06 directly, with the metals pushed back from one O near the defect, and the spin set there. It began from r²SCAN's lowest minimum, or from the form with no hole, and r²SCAN's starts may include its result. In \"HSE06, relaxed\", levels and comparisons between sites take the lower of the two forms, unless that hole went over 4.2 Å away. Where it's over 0.1 eV the lower, those comparisons leave out the other methods' values that involve this charge, as a film's means always do. They leave out those values in every method where HSE06's hole didn't stay at the defect, and r²SCAN's lies over 0.2 eV above one that spread or went elsewhere. A formation energy has the Fermi level at the same method's conduction edge, counts O from ½O₂ at rest, and has Kumagai and Oba's correction for a charge's images. A level (q/q′) is the Fermi level at which those charges' lowest forms tie. Unless they say otherwise, levels are counted from the same method's conduction edge in the perfect cell, with its atoms at rest, so a positive one is in the band. The valence edge is that cell's highest filled level, and a level under it means that the holes would rather be in the band. Two charges' forms may lie at different places, and what is calculated from both then includes the energy of that move. The edges are from a 2×2×2 mesh through Γ. Electrons that spread over more than a quarter of the atoms are the band's, and give no value. Atoms' charges and spins, lengths and harmonic wavenumbers are r²SCAN's, the last with all but the defect's own atoms held. A free energy adds the ideal gases, those atoms' modes and an O₂'s spin states, less the chosen O's three modes for each O of the film that those atoms include or replace, and no other change in the film's vibrations or edges. To see whether the glass itself had relaxed, each of r²SCAN's forms was undone and relaxed, which can miss a gain. A form one hop away wasn't, and may include one. It's the end of a hop that was recorded, and others may end lower. In, Ga and Zn count as bonded to O, F or N within 2.65, 2.35 and 2.5 Å, and to Cl within 0.35 more. Two anions are bonded within 2.1 Å, or 2.3 with Cl. A metal's count of O leaves out an added O₂. Its bond to O is broken or made if it passes that length by 0.15 Å on both sides. Coordinates are in Å from the middle of the defect's anions, or from the O that has most of a lone hole, as are a form's distances to the chosen site and to other forms. The film's change leaves out any atom that is added or taken out, with its bonds.", "film's_making": "The film is modelled by 7 cubic, periodic and stoichiometric cells of 156 atoms, with no surface and no hydrogen of their own. A learned potential cooled each from a melt, at 10 K/ps from 1,900 to 700 K, at no pressure. 1 more of this film's cells was dropped for beginning to crystallise. r²SCAN relaxed the cells to zero pressure, though a cube keeps a shear stress of about 1 GPa, and aged them: it put a vacancy (neutral, and +2) or a proton at each O, or a hydride beside each metal atom, relaxed, undid that and relaxed again, and kept any form that was over 0.04 eV lower with no O–O or metal–metal bond. A wider search can still find lower ones. A sputtered or ALD film isn't made so, and its structure may differ.", "known_errors": "At 30 sites of ten such defects in three compositions, r²SCAN's search was repeated with up to twice the starts and other random shakes. Of their 55 forms, 51 kept their energy within 0.05 eV. The other four differed by 0.3 to 0.5 eV (20 to 35% of r²SCAN's mean gap), two each way, so a search can miss a lower form. In cells four times as large, relaxed again in r²SCAN at the lower cutoff and with no new search, 55 formation energies moved by 0.13 eV, and 39 levels by 0.12 (root mean squares; both about 9% of that gap). Those of charged added O, of two holes and of two trapped electrons moved by up to 0.5. At the same structures, 16 r²SCAN levels differed in VASP by 0.04 eV, and 47 formation energies by 0.08 (root mean squares; 3 and 6% of that gap). From each method's conduction edge, 27 two-electron levels of added O, and of N, F or Cl in an O's place, lay on average 0.60 eV higher in r²SCAN than in the RPA with G₀W₀'s edge, and 0.42 higher in HSE06 (20 and 14% of G₀W₀'s gap). DD-PBE0's and HISS's differed from the RPA's by 2 and 4% of it (root mean squares).", "lab_check": "No energy or level of this defect in an amorphous film was compared with a measurement, so those and their trends with composition are unchecked. We found no sound measured energy of a peroxide of In, Ga or Zn. In crystals, the enthalpies of making Li₂O₂, SrO₂ and BaO₂ from their metals' oxides and O₂ were compared with measured ones, at 298 K and with r²SCAN's harmonic modes. HSE06's were too high by 0.29 eV for each added O (a root mean square; 49% of their size), which misses our bar of 0.2 eV, DD-PBE0's by 49%, HISS's by 41% and r²SCAN's by 27%. HSE06's changes between metals were off by 17% of the measured changes, within our bar of 50%. HSE06's gap of amorphous InGaZnO₄ is 21% under measured ones, and DD-PBE0's and HISS's are 8 to 9% over.", "cell": {"atoms": "In24 Zn48 O84", "side_Å": 12.61, "film's_density_g/cm³": 6.17}, "site": "cell 6, site 146, an O that was chosen at random, apart from its cell's others", "cell's_gap_eV": {"r²SCAN": 1.11, "HSE06": 2.24, "DD-PBE0": 2.92, "HISS": 3.13, "HSE06, relaxed": 2.27}, "calculated_static_permittivity_in_the_correction": 14.1, "charges": [{"charge": "0", "starting_structures": "48", "it_is": "a peroxide ion", "bonds": ["O–O at 1.527 Å"], "its_anions": [{"atom": "O", "Bader_charge_e": -0.7}, {"atom": "O", "its_metals_(and_how_many_O_each_has)": "In at 2.19 Å (6 O), In at 2.29 Å (5 O), In at 2.41 Å (6 O)", "Bader_charge_e": -0.76}], "from_the_chosen_site_Å": 3.75, "film's_change": {"furthest_move": "O by 0.68 Å", "move_over_0.5_Å": "1 O", "bonds_broken": "1 Zn–O", "bonds_made": "1 Zn–O"}, "atoms_within_3.5_Å_xyz": "O 0.25 0.69 0.21; O -0.25 -0.69 -0.21; In -0.68 0.63 -1.91; In 0.69 0.50 2.39; In -2.46 -0.55 0.76; In 1.40 -2.26 -0.09; O 1.59 -1.32 1.76; O -1.39 0.07 2.53; O -2.67 -0.29 -1.42; O 1.29 0.96 -2.68; O -2.90 1.68 0.66; O -0.93 2.74 -1.88", "its_own_atoms'_wavenumbers_cm⁻¹": [814, 427, 397, 267, 184, 147], "to_add_for_a_free_energy_eV": {"against": "0.2 bar of O₂"}}, {"charge": "−1", "starting_structures": "17, of which 5 trapped their charge on other atoms and 8 spread the hole over many atoms", "its_anions": [{"atom": "O", "its_metals_(and_how_many_O_each_has)": "In at 2.18 Å (5 O), In at 2.22 Å (6 O), In at 2.38 Å (6 O)", "Bader_charge_e": -0.97, "spin": 0.57}], "atoms_with_at_least_0.1_of_the_hole's_spin": [{"atom": "O", "its_metals_(and_how_many_O_each_has)": "In at 2.18 Å (5 O), In at 2.22 Å (6 O), In at 2.38 Å (6 O)", "Bader_charge_e": -0.97, "spin": 0.57, "is_the_defect's_own_atom": true}, {"atom": "O", "its_metals_(and_how_many_O_each_has)": "Zn at 1.99 Å (5 O), In at 2.08 Å (5 O), In at 2.13 Å (6 O), Zn at 2.35 Å (5 O)", "Bader_charge_e": -1.19, "spin": 0.2, "from_the_first_Å": 2.5, "is_the_defect's_own_atom": false}, {"atom": "O", "its_metals_(and_how_many_O_each_has)": "In at 2.10 Å (6 O), In at 2.13 Å (5 O), In at 2.27 Å (6 O)", "Bader_charge_e": -1.21, "spin": 0.13, "from_the_first_Å": 2.65, "is_the_defect's_own_atom": false}], "from_the_chosen_site_Å": 5.12, "film's_change": {"furthest_move": "O by 0.64 Å", "move_over_0.5_Å": "2 O, 2 Zn and 1 In", "bonds_broken": "1 In–O", "bonds_made": "2 Zn–O"}, "of_which_the_images'_correction_in_r²SCAN_eV": 0.09, "the_hole_as_it_relaxed_in_HSE06_directly,_with_that_method's_lengths_and_spins": {"its_anions": [{"atom": "O", "its_metals_(and_how_many_O_each_has)": "Zn at 2.03 Å (4 O), In at 2.21 Å (5 O), In at 2.32 Å (6 O)", "spin": 0.7}], "atoms_with_at_least_0.1_of_the_hole's_spin": [{"atom": "O", "its_metals_(and_how_many_O_each_has)": "Zn at 2.03 Å (4 O), In at 2.21 Å (5 O), In at 2.32 Å (6 O)", "spin": 0.7, "is_the_defect's_own_atom": true}, {"atom": "O", "its_metals_(and_how_many_O_each_has)": "Zn at 2.03 Å (4 O), In at 2.09 Å (5 O), In at 2.16 Å (6 O), In at 2.53 Å (6 O)", "spin": 0.24, "from_the_first_Å": 2.39, "is_the_defect's_own_atom": false}], "from_the_chosen_site_Å": 6.24, "from_the_other_charges'_forms_Å": {"0": 3.1, "−2": 0.2}, "film's_change": {"furthest_move": "Zn by 0.86 Å", "move_over_0.5_Å": "3 Zn and 3 O", "bonds_broken": "1 In–O and 3 Zn–O", "bonds_made": "3 Zn–O"}}}, {"charge": "−2", "starting_structures": "39", "it_is": "an oxide ion", "its_anions": [{"atom": "O", "its_metals_(and_how_many_O_each_has)": "Zn at 1.93 Å (4 O), In at 2.12 Å (5 O), In at 2.21 Å (6 O)", "Bader_charge_e": -1.28}], "from_the_chosen_site_Å": 6.09, "film's_change": {"furthest_move": "Zn by 0.89 Å", "move_over_0.5_Å": "3 Zn, 4 O and 1 In", "bonds_broken": "1 In–O and 2 Zn–O", "bonds_made": "1 In–O and 3 Zn–O"}, "its_own_atoms'_wavenumbers_cm⁻¹": [541, 387, 291], "of_which_the_images'_correction_in_r²SCAN_eV": 0.31, "to_add_for_a_free_energy_eV": {"against": "0.2 bar of O₂"}}], "between_the_charges'_forms_in_r²SCAN_Å": {"0 and −1": 1.5, "0 and −2": 3.0, "−1 and −2": 2.0}, "levels_from_the_conduction_edge_eV": {"(0/−2)": {"HSE06, relaxed": -1.09}, "(0/−1)": {"HSE06, relaxed": -0.77}, "(−1/−2)": {"HSE06, relaxed": -1.4}}, "those_levels_over_the_valence_edge_eV": {"(0/−2)": {"HSE06, relaxed": 1.18}, "(0/−1)": {"HSE06, relaxed": 1.5}, "(−1/−2)": {"HSE06, relaxed": 0.86}}, "stablest_of_these_charges_at_the_conduction_edge,_before_any_hop": {"r²SCAN": "−2", "HSE06": "−2", "DD-PBE0": "−2", "HISS": "−2", "HSE06, relaxed": "−2"}, "those_methods_agree_on_it": true, "notes": ["At charge −2, this is the form into which it settled while its hops were searched, 0.60 eV under the first search's lowest in r²SCAN.", "At charge −1, r²SCAN's search also reached a form that is 0.48 eV lower, but isn't counted, as it spreads its hole over many atoms."], "note_on_the_runs": "A run of rough relaxations has up to four, with the time of all and the steps of the longest.", "run_times": ["rough r²SCAN relaxations of a search, in our DFT code, 48 runs (156 to 157 atoms): 70 to 1,249 s each on 4 vCPUs (AMD EPYC, AMD EPYC 9755, Intel Xeon).", "relaxations with a learned potential, and not DFT, 2 runs (157 atoms): 5 to 6 s each on one shared H100.", "r²SCAN relaxation and single point, in our DFT code, 6 runs (156 to 157 atoms): 133 to 691 s each on 8 vCPUs (AMD EPYC, AMD EPYC 9755, Intel Xeon).", "single points in HSE06, DD-PBE0, HISS, with the search for lower states, in our DFT code (157 atoms): 1,773 s on 16 vCPUs (Intel Xeon).", "HSE06 relaxation and single point, in our DFT code (157 atoms): 1,080 s on 16 vCPUs (Intel Xeon).", "r²SCAN force constants by finite differences, in our DFT code, 4 runs (156 to 157 atoms): 203 to 331 s each on 8 vCPUs (AMD EPYC, AMD EPYC 9755).", "single points in HSE06, DD-PBE0, HISS, with the search for lower states, in our DFT code, 4 runs (157 atoms): 35 to 101 s each on one H100.", "HSE06 relaxation and single point, in our DFT code, 6 runs (157 atoms): 24 to 60 s each on one H100.", "the molecule O₂ in each method, in our DFT code (2 atoms): 65 s on one H200.", "r²SCAN relaxation and single point, in our DFT code (156 atoms): 10 s on one H200.", "single points in HSE06, DD-PBE0, HISS, with the search for lower states, in our DFT code (156 atoms): 33 s on one H200.", "HSE06 relaxation and single point, in our DFT code (156 atoms): 28 s on one H200.", "single points in r²SCAN, HSE06, DD-PBE0, HISS, with the search for lower states, in our DFT code (156 atoms): 98 s on one H200.", "single points in HSE06, with the search for lower states, in our DFT code (156 atoms): 31 s on one H200."]}